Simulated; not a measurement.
{"formula": "PbMoO4", "space_group": "I4_1/a", "property": "a first look at the phonon spectrum and its stability", "method": {"name": "harmonic phonons in a learned potential, starting from the crystal as relaxed in r²SCAN", "program": "the learned potential PET-MAD", "settings": {"potential": "PET-MAD"}, "run_in": "PET-MAD", "by_quantity": ["standard entropy: PET-MAD, harmonic, on a structure that the potential relaxed and DFT didn't, at 298 K", "heat capacity: PET-MAD, harmonic, at constant volume, on a structure that the potential relaxed and DFT didn't, at 298 K", "highest phonon at Γ without LO–TO splitting: PET-MAD, harmonic, on a structure that the potential relaxed and DFT didn't"], "in_general": "The potential, and not DFT, relaxes the crystal. Force constants come from moving each atom in a supercell. A potential has no electric fields or spins, so the LO–TO splitting is missing. In PET-MAD, 14 of 217 non-magnetic crystals known at room temperature have imaginary modes, and nine in ten of the stable ones' entropies lie within 8% of measured ones (CRC Handbook; Robie and Hemingway, 1995). The potential gives the forces, and no DFT is run. Our own scripts relax the crystal, and find the force constants and frequencies at the calculated wavevectors. phonopy interpolates, and the scripts sum over its modes."}, "notes": ["Harmonic phonons in the learned potential PET-MAD, which learned r²SCAN, from moving each atom in a supercell at least 10 Å across. The potential itself relaxed the crystal, to 14.92 Å³ per atom, and every value here is for that structure, which DFT didn't relax. The potential has no electric fields, so a polar insulator's LO–TO splitting is missing, and the top of its spectrum may be too low.", "Dispersion: every mode's frequency in cm⁻¹ along three lines from Γ, in the reciprocal axes of the conventional cell, up to the wave that doubles the primitive cell. A point with * is interpolated."], "caution": "Some of these results are doubtful; see the notes after them.", "structure": {"origin_choice": 2, "cell": {"a": 5.455, "c": 12.067}, "sites": [["Pb", "4a", 0, 0.25, 0.125], ["Mo", "4b", 0, 0.25, 0.625], ["O", "16f", 0.1385, 0.0165, 0.7063]], "relaxed_in": "r²SCAN", "starting_structure": "a measured one from the Crystallography Open Database"}, "values": {"has_no_imaginary_phonon_by_a_learned_potential": true, "lowest_optical_phonon_at_Γ_(negative_if_imaginary)_by_a_learned_potential_in_cm⁻¹": 57, "highest_phonon_at_Γ_without_the_LO_shift_by_a_learned_potential_in_cm⁻¹": 848, "lowest_phonon_among_the_waves_that_double_the_cell_(negative_if_imaginary)_by_a_learned_potential_in_cm⁻¹": 38, "most_imaginary_phonon_(negative_or_0_if_there_is_none)_by_a_learned_potential_in_cm⁻¹": 0, "top_of_the_phonon_spectrum_by_a_learned_potential_in_cm⁻¹": 862, "mean_phonon_frequency_by_a_learned_potential_in_cm⁻¹": 312, "ratio_of_the_lowest_phonon_gap's_upper_edge_to_its_lower_(1_if_there_is_no_gap)_by_a_learned_potential": 1.11, "zero-point_energy_by_a_learned_potential_in_meV_per_atom": 58.0, "vibrational_entropy_at_298_K_by_a_learned_potential_in_J/(K·mol_of_atoms)": 28.1, "harmonic_heat_capacity_at_298_K_by_a_learned_potential_in_J/(K·mol_of_atoms)": 19.8}, "notes_on_the_results": {"notes": ["Stability: no mode is imaginary at the wavevectors that were calculated. Between them the interpolation dips to 5i cm⁻¹ in a few modes, which is probably its own error.", "At Γ the optical modes are at 57 (×2), 65, 69, 74, 77 (×2), 99 (×2), 103 (×2), 163, 188 (×2), 202, 247, 285 (×2), 297, 299, 335, 340 (×2), 354, 366, 729 (×2), 736 (×2), 736, 751, 845 and 848 cm⁻¹. The whole spectrum's top is 862 cm⁻¹.", "On the zone's boundary, where a wave doubles the cell, the lowest mode at each point is 38 cm⁻¹ at q = (0, 0, 1), 41 cm⁻¹ at q = (1/2, 0, 1/2) and 41 cm⁻¹ at q = (1/2, 1/2, 0). The softest has 64% of its kinetic energy on Pb, 19% on O and 17% on Mo, and moves the atoms mostly perpendicular to c. Here q is in the reciprocal axes of the conventional cell.", "Branches, with each element's share of their kinetic energy: 18 from 0 to 216 cm⁻¹ (45% O, 33% Pb, 22% Mo); 10 from 239 to 373 cm⁻¹ (93% O); 8 from 716 to 862 cm⁻¹ (83% O, 17% Mo). The widest gap between them spans 343 cm⁻¹. The lowest gap runs from 216 to 239 cm⁻¹, and the frequency of its upper edge is 1.11 times that of its lower edge.", "The mean frequency is 312 cm⁻¹. By element it is 63 for Pb, 267 for Mo and 385 for O. At 298 K the root-mean-square displacement along one axis, averaged over all directions, is 0.143 Å for Pb, 0.135 Å for Mo and 0.157 Å for O. No displacement here counts as a value, and each may be far off, since they rest on the longest waves, which the interpolation makes too soft.", "The zero-point energy is 58.0 meV per atom, and the vibrational free energy, with it, is 12 meV per atom at 298 K, −102 at 600 K and −309 at 1000 K. At 298 K the entropy is 28.1 and the heat capacity at constant volume 19.8 J/(K·mol of atoms), which is 79% of 3R. These leave out anharmonicity, thermal expansion and any part of the electrons or spins.", "Along (ζ, 0, 0), ζ = 0: 0 (×3), 57 (×2), 65, 69, 74, 77 (×2), 99 (×2), 103 (×2), 163, 188 (×2), 202, 247, 285 (×2), 297, 299, 335, 340 (×2), 354, 366, 729 (×2), 736 (×2), 736, 751, 845, 848; ζ = 1/2*: 35, 46, 51, 58, 62, 78, 80, 85, 96, 109, 113, 113, 145, 155, 162, 173, 182, 201, 269, 278, 286, 291, 296, 323, 338, 339, 349, 356, 722, 728, 743, 746, 766, 827, 846, 849; ζ = 1: 38 (×2), 45 (×2), 79 (×2), 88 (×2), 90 (×2), 102 (×2), 136 (×2), 156 (×2), 161 (×2), 274 (×2), 299 (×2), 324 (×2), 351 (×2), 357 (×2), 728 (×2), 737 (×2), 798 (×2), 855 (×2).", "Along (ζ, ζ, 0), ζ = 0: as above; ζ = 1/4*: 29, 31, 39, 51, 61, 62, 77, 85, 89, 96, 103, 116, 128, 158, 168, 168, 183, 214, 243, 275, 277, 292, 307, 328, 334, 337, 348, 372, 728, 735, 739, 750, 751, 781, 845, 850; ζ = 1/2: 41 (×2), 58 (×2), 67 (×2), 75 (×2), 94 (×2), 111 (×2), 148 (×2), 154 (×2), 181 (×2), 265 (×2), 296 (×2), 330 (×2), 335 (×2), 355 (×2), 736 (×2), 743 (×2), 785 (×2), 842 (×2).", "Along (0, 0, ζ), ζ = 0: as above; ζ = 1/2*: 23 (×2), 51 (×2), 55, 75, 81 (×2), 86, 90 (×2), 98, 120 (×2), 156, 178 (×2), 185, 268, 276 (×2), 305, 309, 329, 347 (×2), 353, 366, 727 (×2), 738 (×2), 769, 770, 845, 859; ζ = 1: 38 (×2), 45 (×2), 79 (×2), 88 (×2), 90 (×2), 102 (×2), 136 (×2), 156 (×2), 161 (×2), 274 (×2), 299 (×2), 324 (×2), 351 (×2), 357 (×2), 728 (×2), 737 (×2), 798 (×2), 855 (×2)."], "on_the_method": {"caveats": ["Stability: no mode is imaginary at the wavevectors that were calculated. Between them the interpolation dips to 5i cm⁻¹ in a few modes, which is probably its own error."]}}, "run_times": {"this_calculation": ["The learned potential PET-MAD, relaxation, and finite-displacement phonons in a supercell (96 atoms, 72 displacements): 42 s on 4 vCPUs (AMD EPYC).", "phonopy, phonon spectrum and thermal properties from given force constants (12 atoms): 2 s on 4 vCPUs (AMD EPYC).", "phonopy, phonon dispersion from given force constants (12 atoms): 2 s on 4 vCPUs (AMD EPYC).", "Together these used 3.1 vCPU-minutes."]}}